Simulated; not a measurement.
{"formula": "Cu6Zn2Ga", "space_group": "C2/m", "property": "electric field gradients and quadrupole couplings", "method": {"name": "r²SCAN", "program": "dft", "known_error": "In our tests on 74 crystals, 83 quadrupole couplings of various elements lay typically 10% from the measured ones, and within 25% four times in five, though small ones can be far off."}, "notes": ["The gradients are for atoms at rest. Vzz is the tensor's principal value of largest size. A coupling is the size of eQVzz/h, for the isotope's tabulated quadrupole moment Q (Stone, IAEA, INDC(NDS)-0833, 2021). A site's number counts its element's sites in the structure's order."], "caution": "Some of these results are doubtful; see the notes after them.", "structure": {"cell": {"a": 7.947, "b": 3.754, "c": 7.681, "beta": 105.92}, "sites": [["Cu", "4i", 0.002, 0, 0.3362], ["Cu", "4i", 0.3339, 0, 0.1113], ["Cu", "4i", 0.3368, 0, 0.4451], ["Zn", "4i", 0.3265, 0, 0.7652], ["Ga", "2a", 0, 0, 0]], "relaxed_in": "r²SCAN", "starting_structure": "a calculated one from the Alexandria database"}, "values": {"sites": {"Cu1": {"Vzz_1e21_V_per_m2": 1.06, "asymmetry": 0.77, "Vzz_axis": "at 54° to its shortest bond (to Zn)", "isotope": "63Cu", "quadrupole_coupling_size_MHz": 5.67, "highest_NQR_line_MHz": 3.1}, "Cu2": {"Vzz_1e21_V_per_m2": 2.07, "asymmetry": 0.44, "Vzz_axis": "at 33° to its shortest bond (to Ga)", "isotope": "63Cu", "quadrupole_coupling_size_MHz": 11.0, "highest_NQR_line_MHz": 5.68}, "Cu3": {"Vzz_1e21_V_per_m2": 0.78, "asymmetry": 0.08, "Vzz_axis": "at 15° to its shortest bond (to Zn)", "isotope": "63Cu", "quadrupole_coupling_size_MHz": 4.14, "highest_NQR_line_MHz": 2.07}, "Zn": {"Vzz_1e21_V_per_m2": 0.35, "asymmetry": 0.63, "isotope": "67Zn", "quadrupole_coupling_size_MHz": 1.02, "highest_NQR_line_MHz": 0.288}, "Ga": {"Vzz_1e21_V_per_m2": -1.61, "asymmetry": 0.43, "isotope": "69Ga", "quadrupole_coupling_size_MHz": 6.66, "highest_NQR_line_MHz": 3.43}}}, "ground_state": {"method": "r²SCAN", "program": "dft", "energy_above_hull_meV_per_atom": 29, "magnetic_order": "none"}, "notes_on_the_results": {"notes": ["At Cu1, a coarser mesh of k-points changes the gradient by 8%.", "At Cu2, a coarser mesh of k-points changes the gradient by 7%.", "At Cu3, a coarser mesh of k-points changes the gradient by 7%.", "By Löwdin's projections, Cu1's d orbitals hold 9.79 electrons, and dxy + dx²−y² − (dxz + dyz)/2 − dz² is +0.01, with z along the axis of Vzz; Cu2's d orbitals hold 9.77 electrons, and dxy + dx²−y² − (dxz + dyz)/2 − dz² is +0.02, with z along the axis of Vzz; Cu3's d orbitals hold 9.81 electrons, and dxy + dx²−y² − (dxz + dyz)/2 − dz² is 0.00, with z along the axis of Vzz. These counts move charge from anions to cations, so they compare only between sites with like neighbours, and to about 0.03 electron. A positive imbalance makes Vzz more positive, but uneven p orbitals, which aren't counted, often outweigh it.", "At Zn and Ga, a coarser mesh of k-points may change the gradient by up to a quarter, or by 0.04 × 10²¹ V/m² where it is small."]}, "run_times": {"this_property": ["r²SCAN single point with electric field gradients, 2 runs (9 atoms): 35 s (1,920 k-points) and 67 s (3,888 k-points) on 16 vCPUs (AMD EPYC).", "r²SCAN single point (9 atoms, 800 k-points): 28 s on 16 vCPUs (AMD EPYC).", "Together these used 35 vCPU-minutes."]}}